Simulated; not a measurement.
{"formula": "Pt2AlSn", "space_group": "P2_1/m", "property": "plasma frequency and Fermi velocity", "method": {"name": "r²SCAN", "program": "The DFT code and BoltzTraP2 26.3.1", "known_error": "In our tests on 28 metals, its plasma frequencies missed the measured ones by 13% in the median and were mostly too high, most of all in the magnets Fe and FeSn, at 1.7 and 2.6 times the measured."}, "notes": ["BoltzTraP2 interpolated the bands from 1095 irreducible k-points. The sums over the Fermi surface are at 300 K, without spin–orbit coupling. The plasma frequency is Drude's, unscreened. All electrons are taken to have one mean free path λ, which isn't calculated. Correlations that make electrons heavier are left out."], "values": {"plasma_frequency_eV": 6.3, "rms_fermi_velocity_1e5_m_per_s": 9.38, "resistivity_times_mean_free_path_1e-16_ohm_m2": 12.1, "lowest_plasma_frequency_eV": 4.94, "highest_plasma_frequency_eV": 7.12, "resistivity_times_mean_free_path_along_best_axis_1e-16_ohm_m2": 9.65, "resistivity_times_mean_free_path_along_worst_axis_1e-16_ohm_m2": 18.8}, "structure": {"cell": {"a": 4.013, "b": 5.481, "c": 6.61, "beta": 97.31}, "sites": [["Pt", "4f", 0.1953, 0.0018, 0.2152], ["Al", "2e", 0.6643, 0.25, 0.0872], ["Sn", "2e", 0.2657, 0.25, 0.5823]], "relaxed_in": "r²SCAN", "starting_structure": "a calculated one from the Alexandria database"}, "ground_state": {"method": "r²SCAN", "program": "dft", "energy_above_hull_meV_per_atom": 76, "magnetic_order": "none"}, "notes_on_the_results": {"notes": ["The plasma frequency is 7.12 eV at 4° from a, 6.63 at 4° from the normal to the ab plane and 4.94 along b, with a root mean square of 6.30. On their own k-mesh, these sums have 0.31 states per eV and atom at the Fermi level.", "The resistivity times λ is 9.65 × 10⁻¹⁶ Ω m² along a, 10.9 normal to the ab plane and 18.8 along b, with a harmonic mean of 12.1."]}, "run_times": {"this_property": ["r²SCAN single point with band energies, 5 runs (8 atoms, 300 k-points): from 9 s (bands at 161 k-points) to 18 s (bands at 1,095 k-points) on 16 vCPUs (AMD EPYC), summing to 60 s.", "BoltzTraP2, band interpolation and Boltzmann transport, 3 runs (8 atoms, 6 bands): from 14 s (161 irreducible k-points) to 19 s (399 irreducible k-points) on 4 vCPUs, summing to 48 s.", "Together these used 19 vCPU-minutes."]}}